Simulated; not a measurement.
{"subject": "Diffusion of one Ti adatom on monolayer h-BN under 3% of biaxial tension", "series": ["Adatoms on monolayer h-BN under 3% of biaxial tension, in which the adatom changes", "Ti adatoms on monolayer h-BN, under strain, in which the biaxial strain changes"], "substrate": "The cell has B₂₅N₂₅ and one adatom, in 12.87 × 12.87 Å at 60°, and is 15.5 Å high. The sheet is free-standing, with no atom held, and its unstrained r²SCAN+rVV10 lattice constant is 2.499 Å. The clean slab was relaxed in each semilocal method, also from one random shake, which found nothing lower by over 0.02 eV.", "method": {"r²SCAN+rVV10": "Plane-wave PAW in the DFT code, with a cutoff of 510 eV (the middle of a smooth one), 2 × 2 k-points centred on Γ, Gaussian smearing of 0.01 eV extrapolated to zero, and a dipole correction. Spin is collinear, with a free moment. Each site and saddle is converged to 0.03 eV/Å on DFT's own forces, and each saddle's DFT curvature along its path is negative or nearly zero, unless a doubt says otherwise. Forces had an SCF tolerance of 1e-6 eV an atom, which is looser than the default. Each energy had the default, and the program's search for lower electronic states.", "rev-vdW-DF2": "Converged in the same way at its own lattice constant (+0.4%), with a cutoff of 510 eV. Its points began at r²SCAN+rVV10's, and it had no search of its own for other sites or paths.", "PBEsol": "Converged in the same way at its own lattice constant (+0.2%), with a cutoff of 510 eV. Its points began at r²SCAN+rVV10's, and it had no search of its own for other sites or paths.", "HSE06+D3(BJ)": "Single points on r²SCAN+rVV10's structures, at 510 eV, with the search for lower electronic states. D3 has its published weights, under which its coefficients can jump along a path, so the barriers are HSE06's without it. Only each route's highest saddle was repeated.", "search": "The learned potential PET-MAD-S v1.6.0 and then PET-OMat-S v1.0.0, corrected to this case's 52 r²SCAN+rVV10 points, proposed the structures. From 6 unlike places it found 2 sites and traced 3 paths between sites. Exchange with the surface's atoms isn't covered. Every energy here is DFT's, but which sites a saddle joins, and the stability of each point in other directions, rest on that corrected potential.", "left_out": "The energies have no zero-point or thermal part, and no spin–orbit coupling. The cell is neutral, and the surface has no defects but those named."}, "known_errors": ["Against 87 measured barriers on flat faces, mostly of metals, r²SCAN+rVV10's median error is 26% (0.08 eV), more often too high than too low, which misses our mark of 20%. Between cases that share an adatom or a substrate and differ by over 0.1 eV, it has the right order in 169 of 186 pairs, with a mean error of 47% of the mean difference. The measurements have errors too, and those of different laboratories sometimes differ severalfold. Only 9 of them aren't on metals (Ge(001), Si(001), TiO2(110), graphene), and there the median error is 31% (0.09 eV), or 26% in PBEsol.", "Against 26 measured adsorption energies of metal atoms, nearly all on metals, r²SCAN+rVV10's median error is 26% (0.53 eV; always guessing the measured median gives 15%), and it binds too strongly in 21. That misses our mark of 10%.", "A harder search from other starts, begun on another potential, was made for 10 random cases of this sort. It changed 1 of 8 barriers by over 0.03 eV (+0.03 eV), and 1 more had a value in only one of the searches. Rearranged structures are only met by chance, and it met one over 0.1 eV below the usual search's lowest in none of those cases. In one its lowest site was 0.4 eV (15%) higher.", "In 5 random cases on sheets, a wider cell changed barriers by a mean of 0.01 eV (2% of their mean size) and at most 0.02 eV, and adsorption energies by a mean of 0.03 eV (1% of their mean size) and at most 0.08 eV. In 1 case the larger cell gave no barrier."], "meanings": "An adsorption energy is from the clean slab and the free atom, and is negative where the atom binds. A barrier for hopping is the highest saddle on the lowest route that was found from the adatom's lowest site to a copy of it, less that site's energy. A structure counts as rearranged, and not as a site, if an atom of the slab has left its place, or if the adatom lies over 2 Å below where it would touch the slab from above (by covalent radii).", "energies_eV": {"barrier for hopping, in the easiest direction": {"r²SCAN+rVV10": 0.252, "HSE06": 0.223}, "adsorption energy": {"r²SCAN+rVV10": -0.986, "HSE06+D3(BJ)": -0.807}}, "agreement_between_methods": ["The barrier for hopping spans 0.087 eV among these 4 methods, or 34% of their mean size.", "The adsorption energy spans 0.501 eV among these 4 methods, or 48% of their mean size.", "They agree on the sign of each energy that more than one of them gives."], "rates_per_second": {"about": "At 25, 100, 250 and 400 °C, for crossing one copy of that saddle from the site that its barrier counts from, by transition-state theory with no tunnelling or recrossing. Every method takes r²SCAN+rVV10's prefactors, which treat the adatom alone, on a held slab, as a quantum harmonic oscillator. The prefactors haven't been checked against measurements, and an error of 0.1 eV in a barrier changes a rate 49-fold at 25 °C and 5.6-fold at 400 °C.", "hopping, in the easiest direction": {"prefactor": "5.3e12, 5.3e12, 5.3e12, 5.3e12 (from vibrations of 2.5, 2.5 and 5.2 THz at the site, and 1.3 and 4.8 THz across the saddle)", "r²SCAN+rVV10": "2.9e8, 2.1e9, 2.0e10, 6.8e10", "rev-vdW-DF2": "8.1e8, 4.7e9, 3.5e10, 1.1e11", "PBEsol": "3.1e7, 3.5e8, 5.4e9, 2.5e10", "HSE06": "9.1e8, 5.2e9, 3.8e10, 1.1e11", "fastest_over_slowest": "30, 15, 6.9, 4.5"}}, "routes_in_r²SCAN+rVV10": {"barrier for hopping, in the easiest direction": "Routes of this height span the whole plane. On the corrected potential one of them has 1 move, of 2.6 Å, and advances by (-2.6, 0.0) Å."}, "sites_and_saddles_in_r²SCAN+rVV10": {"lowest site": {"place": "a hexagon's centre", "nearest_neighbours_A": "3 N at 2.48, 3 B at 2.49", "height_over_the_clean_slab's_outermost_atom_A": 1.99, "most_displaced_atom_of_the_slab": "B, by 0.03 Å", "adatom's_Bader_charge_e": 0.43, "adatom's_Hirshfeld_moment_muB": 3.17, "cell's_moment_muB": 4.0, "highest_filled_and_lowest_empty_level_at_the_sampled_k_points_from_the_vacuum_eV": {"r²SCAN+rVV10": [-3.44, -2.07], "HSE06+D3(BJ)": [-3.6, -1.8]}, "atoms_around_the_adatom_A": "Ti 0.00 0.00 0.00; N -1.29 -0.74 -1.98; N 1.29 -0.74 -1.98; N 0.00 1.49 -1.98; B 0.00 -1.51 -1.98; B -1.31 0.76 -1.98; B 1.31 0.76 -1.98; B -2.58 -1.49 -1.98; B 2.59 -1.49 -1.98; B 0.00 2.99 -1.98; N 0.00 -2.99 -2.01; N -2.59 1.50 -2.01; N 2.59 1.50 -2.01"}, "saddle of the hop": {"energy_over_the_lowest_site_eV": 0.252, "place": "the site above N", "nearest_neighbours_A": "1 N at 2.33, 1 B at 2.71, 2 B at 2.75", "height_over_the_clean_slab's_outermost_atom_A": 2.3, "most_displaced_atom_of_the_slab": "N, by 0.03 Å", "adatom's_Bader_charge_e": 0.36, "adatom's_Hirshfeld_moment_muB": 3.33, "cell's_moment_muB": 4.0, "highest_filled_and_lowest_empty_level_at_the_sampled_k_points_from_the_vacuum_eV": {"r²SCAN+rVV10": [-3.33, -1.87], "HSE06+D3(BJ)": [-3.85, -1.76]}, "adatom's_rough_share_of_the_motion_along_the_path": 0.66, "atoms_around_the_adatom_A": "Ti 0.00 0.00 0.00; N 0.04 0.02 -2.33; B -1.26 -0.73 -2.29; B 1.34 -0.72 -2.29; B 0.04 1.52 -2.29; N -1.25 -2.22 -2.31; N -2.54 0.02 -2.31; N 1.33 -2.21 -2.29; N -1.25 2.26 -2.29; N 1.33 2.26 -2.31; N 2.62 0.03 -2.31; B 0.04 -2.96 -2.30; B -2.54 1.51 -2.30; B 2.62 1.51 -2.31"}}, "clean_surface": {"band_edges_on_a_Γ_centred_3x3_mesh_from_the_vacuum_eV": {"r²SCAN+rVV10": [-6.15, -1.03], "HSE06+D3(BJ)": [-6.68, -0.94]}, "the_same_at_the_k_points_of_the_adatom's_runs,_which_can_miss_the_edges": {"r²SCAN+rVV10": [-6.32, -0.93], "HSE06+D3(BJ)": [-6.86, -0.94]}}, "free_atom": {"moment_muB": {"r²SCAN+rVV10": 4.0, "rev-vdW-DF2": 3.5, "PBEsol": 4.0, "HSE06+D3(BJ)": 2.0}, "note": "Each is that method's lowest state, while the real atom has 2 unpaired electrons (by ASE's table)."}, "run_times": ["r²SCAN+rVV10 scan of a sheet's lattice constant in the DFT code (2 atoms): 7 s on 8 vCPUs (AMD EPYC).", "r²SCAN+rVV10 relaxation of a clean slab (50 atoms): 43 s on 16 vCPUs (AMD EPYC).", "search for sites and paths on the learned potential PET-MAD-S v1.6.0 (51 atoms): 61 s on 8 vCPUs (AMD EPYC).", "r²SCAN+rVV10 single points that steer the search in the DFT code, 6 runs (51 atoms): 11 to 31 s each on one H100.", "search for sites and paths on the learned potential PET-OMat-S v1.0.0, corrected to the DFT points so far, 5 runs (51 atoms): 63 to 289 s each on 8 vCPUs (AMD EPYC, Intel Xeon).", "r²SCAN+rVV10 points that settle a minimum, and its search for lower states, in the DFT code, 2 runs (51 atoms): 39 to 63 s each on one H100.", "r²SCAN+rVV10 points that settle a saddle, and its search for lower states, in the DFT code, 3 runs (51 atoms): 91 to 305 s each on one H100.", "r²SCAN+rVV10 single point of a clean slab, with the search for lower states, in the DFT code (50 atoms): 9 s on one H100.", "r²SCAN+rVV10 states of a free atom in the DFT code (1 atoms): 75 s on 8 vCPUs (AMD EPYC).", "r²SCAN+rVV10 single point of a clean slab, for its band edges, in the DFT code (50 atoms): 9 s on 32 vCPUs (Intel Xeon).", "r²SCAN+rVV10 single points for the adatom's vibrations in the DFT code, 2 runs (51 atoms): 31 to 37 s each on one H100.", "rev-vdW-DF2 scan of a sheet's lattice constant in the DFT code (2 atoms): 8 s on 8 vCPUs (AMD EPYC).", "rev-vdW-DF2 relaxation of a clean slab, 2 runs (50 atoms): 9 to 13 s each on one H100.", "rev-vdW-DF2 single point of a clean slab, with the search for lower states, in the DFT code (50 atoms): 10 s on one H100.", "rev-vdW-DF2 states of a free atom in the DFT code (1 atoms): 124 s on 8 vCPUs (AMD EPYC).", "rev-vdW-DF2 points that settle a minimum, and its search for lower states, in the DFT code (51 atoms): 22 s on one H100.", "rev-vdW-DF2 points that settle a saddle, and its search for lower states, in the DFT code (51 atoms): 90 s on one H100.", "PBEsol scan of a sheet's lattice constant in the DFT code (2 atoms): 7 s on 8 vCPUs (AMD EPYC).", "PBEsol relaxation of a clean slab, 2 runs (50 atoms): 8 to 12 s each on one H100.", "PBEsol single point of a clean slab, with the search for lower states, in the DFT code (50 atoms): 9 s on one H100.", "PBEsol states of a free atom in the DFT code (1 atoms): 69 s on 8 vCPUs (AMD EPYC).", "PBEsol points that settle a minimum, and its search for lower states, in the DFT code (51 atoms): 29 s on one H100.", "PBEsol points that settle a saddle, and its search for lower states, in the DFT code (51 atoms): 59 s on one H100.", "HSE06+D3(BJ) single point of a clean slab, with the search for lower states, in the DFT code (50 atoms): 18 s on one H100.", "HSE06+D3(BJ) states of a free atom in the DFT code (1 atoms): 41 s on 8 vCPUs (AMD EPYC).", "HSE06+D3(BJ) single point of a clean slab, for its band edges, in the DFT code (50 atoms): 9 s on one H100.", "HSE06+D3(BJ) single points, with the search for lower states, in the DFT code (51 atoms): 58 s on one H100."]}